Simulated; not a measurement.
{"formula": "La8IrPt3Te4", "space_group": "R-3m", "property": "orbital make-up of the electronic states", "method": {"name": "r²SCAN+rVV10, with Löwdin's projections of the states", "program": "our DFT code", "known_error": "In our tests on 61 crystals, our DFT code and VASP agreed within 0.05 eV on a centre and 1 point on a share nine times in ten, but another choice of orbitals often changes a share by 10 to 60% of itself, and typically moves a centre by 0.1 eV, or by 0.3 for an early metal's d and 0.7 for a metal's p."}, "notes": ["Our DFT code projects the states on free atoms' orbitals, made orthogonal by Löwdin's method, and our own script averages over energy, so counts and shares are approximate.", "A shell's centre is the mean energy of the middle 80% of its filled states, over all its element's atoms, and its marks are the means around their 10% and 90% points. Its count includes its share of the bonds, so a formally empty shell has one too.", "Energies are from the Fermi level, and states are counted down to −12 eV, or −17 for La 5d, Te 5s and Te 5p. A shell may have gaps between its marks, so its centre is a mean and needn't be a level. Weight in a distant band can pull a mark far out, and the centre too.", "Densities of states are of both spins, and are converged to about 5%, except beside narrow peaks and in dips. Those at the Fermi level are averaged over about 0.1 eV, so beside a steep edge they take in its tail.", "The rest of the states lies in shells that aren't named, such as most elements' outer s, or in no orbital, as between the atoms. Most metals' empty p shells aren't projected on, so their neighbours' counts and shares take in part of that weight.", "The d shell of La is wide enough to take in part of the neighbours' states, so its weight in the filled states and at the Fermi level can be too high.", "The f shell of La is empty in the free atom, so its count is mixed in from other states, and its weight in the filled states and at the Fermi level depends much on the projection.", "These states are calculated without spin–orbit coupling, which would split Ir 5d, Pt 5d and Te 5p."], "values": {"filled_shells": {"La 5d": {"electrons_per_atom": 2.0, "centre_eV": -2.71, "lower_mark_eV": -5.3, "upper_mark_eV": -0.2}, "La 4f": {"electrons_per_atom": 0.2, "centre_eV": -2.39, "lower_mark_eV": -3.8, "upper_mark_eV": -0.2}, "Ir 5d": {"electrons_per_atom": 8.1, "centre_eV": -2.56, "lower_mark_eV": -3.2, "upper_mark_eV": -2.1}, "Pt 5d": {"electrons_per_atom": 8.9, "centre_eV": -3.64, "lower_mark_eV": -4.1, "upper_mark_eV": -3.0}, "Te 5s": {"electrons_per_atom": 1.6, "centre_eV": -11.4, "lower_mark_eV": -11.6, "upper_mark_eV": -10.9}, "Te 5p": {"electrons_per_atom": 4.5, "centre_eV": -3.04, "lower_mark_eV": -4.2, "upper_mark_eV": -2.0}}, "states_at_the_fermi_level_per_eV_per_atom": 0.58, "mean_states_per_eV_per_atom_in_ranges_from_the_fermi_level": {"−1.5 to 0 eV": 0.29, "−0.3 to 0 eV": 0.77, "0 to 0.3 eV": 0.43, "0 to 1.5 eV": 0.78}, "shares_at_the_fermi_level_percent": {"La 5d": 62, "Te 5p": 8, "La 4f": 7, "Pt 5d": 2, "Ir 5d": 1, "the rest": 21}, "states_at_the_fermi_level_per_eV_per_atom_of_its_element": {"La 5d": 0.71, "La 4f": 0.08, "Ir 5d": 0.085, "Pt 5d": 0.05, "Te 5s": 0.009, "Te 5p": 0.17}}, "structure": {"cell": {"a": 8.571, "c": 23.062}, "sites": [["La", "6c", 0, 0, 0.262], ["La", "18h", 0.1632, 0.8368, 0.0709], ["Ir", "3a", 0, 0, 0], ["Pt", "9e", 0.5, 0, 0], ["Te", "3b", 0, 0, 0.5], ["Te", "9d", 0.5, 0, 0.5]], "relaxed_in": "r²SCAN+rVV10", "starting_structure": "a calculated one from the Alexandria database"}, "ground_state": {"method": "r²SCAN+rVV10", "program": "our DFT code", "energy_above_hull_meV_per_atom": 37, "magnetic_order": "none"}, "notes_on_the_results": {"notes": ["Within 1.5 eV of the Fermi level the density of states, per eV and atom and averaged over about 0.1 eV, is highest (1.64) at +1.00 eV. It stays above half of that from +0.83 to +1.18 eV. Unaveraged, it is under 0.002, as in a gap or a very light band, from about −1.52 to −1.27 eV."]}, "run_times": {"this_property": ["Our DFT code, r²SCAN+rVV10 single point with density of states (16 atoms, 5×5×5 k-mesh, 10×10×10 k-mesh for the density of states): 69 s on 16 vCPUs (Intel Xeon)."]}}